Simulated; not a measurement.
{"formula": "ZrIrIn", "space_group": "Pnma", "property": "plasma frequency and Fermi velocity", "method": {"name": "r²SCAN", "program": "The DFT code and BoltzTraP2 26.3.1", "known_error": "In our tests on 28 metals, its plasma frequencies missed the measured ones by 13% in the median and were mostly too high, most of all in the magnets Fe and FeSn, at 1.7 and 2.6 times the measured."}, "notes": ["BoltzTraP2 interpolated the bands from 990 irreducible k-points. The sums over the Fermi surface are at 300 K, without spin–orbit coupling. The plasma frequency is Drude's, unscreened. All electrons are taken to have one mean free path λ, which isn't calculated. Correlations that make electrons heavier are left out."], "caution": "The crystal's structure or ground state is in some doubt; see the notes after the results.", "values": {"plasma_frequency_eV": 2.85, "rms_fermi_velocity_1e5_m_per_s": 3.58, "resistivity_times_mean_free_path_1e-16_ohm_m2": 22.9, "lowest_plasma_frequency_eV": 2.69, "highest_plasma_frequency_eV": 3.1, "resistivity_times_mean_free_path_along_best_axis_1e-16_ohm_m2": 21.0, "resistivity_times_mean_free_path_along_worst_axis_1e-16_ohm_m2": 25.3}, "structure": {"cell": {"a": 6.655, "b": 4.407, "c": 8.062}, "sites": [["Zr", "4c", 0.0179, 0.25, 0.1672], ["Ir", "4c", 0.2233, 0.25, 0.8906], ["In", "4c", 0.1399, 0.25, 0.5642]], "relaxed_in": "r²SCAN", "starting_structure": "a calculated one from the Alexandria database"}, "ground_state": {"method": "r²SCAN", "program": "dft", "energy_above_hull_meV_per_atom": 24, "magnetic_order": "none"}, "notes_on_the_results": {"notes": ["The plasma frequency is 3.10 eV along a, 2.74 along b and 2.69 along c, with a root mean square of 2.85. On their own k-mesh, these sums have 0.48 states per eV and atom at the Fermi level.", "The resistivity times λ is 21.0 × 10⁻¹⁶ Ω m² along a, 22.8 along b and 25.3 along c, with a harmonic mean of 22.9.", "The remaining notes are on the crystal's structure and ground state.", "Another structure of this formula, one from OQMD in space group P-62m, lies 20 meV per atom below the crystal."]}, "run_times": {"this_property": ["r²SCAN single point with band energies, 7 runs (12 atoms, 200 k-points): from 13 s (bands at 69 k-points) to 57 s (bands at 990 k-points) on 16 vCPUs, summing to 3.1 min.", "BoltzTraP2, band interpolation and Boltzmann transport, 4 runs (12 atoms, 8 bands): from 3 s (69 irreducible k-points) to 9 s (990 irreducible k-points) on 4 vCPUs (AMD EPYC), summing to 18 s.", "Together these used 51 vCPU-minutes."]}}